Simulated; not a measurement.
{"formula": "Ge5AsTe4", "space_group": "I4/mmm", "property": "Bader charges", "method": {"name": "r²SCAN+rVV10, with Bader's analysis of the density", "program": "our DFT code", "known_error": "In our tests on over 100 crystals, our DFT code's and VASP's mean charges of an element differed by 0.01 e in the median, and by about 0.3 e at most, in perchlorates, where our DFT code's match a calculation with all the electrons."}, "notes": ["A Bader charge is not an oxidation state: in a salt it's usually smaller, and in an alloy it also counts how the atoms share the space.", "Our own script averages the atoms' charges, and gives any maximum of the density on a bond between two like atoms of a non-metal or metalloid to those atoms.", "Electrons between the atoms, as in an electride, count as an atom's unless the density has a maximum there.", "The values leave out spin–orbit coupling."], "structure": {"cell": {"a": 4.096, "c": 29.523}, "sites": [["Ge", "2a", 0, 0, 0], ["Ge", "4e", 0, 0, 0.2038], ["Ge", "4e", 0, 0, 0.4121], ["As", "2b", 0, 0, 0.5], ["Te", "4e", 0, 0, 0.0991], ["Te", "4e", 0, 0, 0.3009]], "relaxed_in": "r²SCAN+rVV10", "starting_structure": "a calculated one from the Alexandria database"}, "values": {"mean_charges_e": {"Ge": 0.4, "As": -0.54, "Te": -0.36}, "mean_basin_volumes_Å3": {"Ge": 19.5, "As": 25.2, "Te": 31.2}}, "ground_state": {"method": "r²SCAN+rVV10", "program": "our DFT code", "energy_above_hull_meV_per_atom": 113, "magnetic_order": "none"}, "run_times": {"this_property": ["Our DFT code, r²SCAN+rVV10 single point with Bader charges (10 atoms, 400 k-points): 36 s on 4 vCPUs (AMD EPYC)."]}}